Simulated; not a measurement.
{"formula": "Cs2Ba3(P2O7)2", "space_group": "P2_12_12_1", "property": "relaxed structure and ground state", "method": {"name": "r²SCAN", "program": "VASP 6.6.1", "in_general": "The crystal is relaxed with density functional theory in VASP, a plane-wave PAW code, using r²SCAN, a meta-GGA functional, with spin. DFT starts from a learned potential's guess (PET-MAD or PET-OMat) where that lies near the starting structure, and from the starting structure too where the guess goes far. A few collinear magnetic orders are tried wherever a moment survives, and the relaxation keeps the starting symmetry unless such an order lowers it. All this is at 0 K, for perfectly ordered crystals, without zero-point energy, spin–orbit coupling, a Hubbard U or long-range dispersion forces. VASP gives the energies, forces and stresses, and our own optimiser moves the atoms and the cell, with the stress corrected for the finite cutoff."}, "structure": {"cell": {"a": 9.014, "b": 9.64, "c": 18.808}, "sites": [["Cs", "4a", 0.0823, 0.1939, 0.1268], ["Cs", "4a", 0.2287, 0.6668, 0.8285], ["Ba", "4a", 0.0647, 0.0312, 0.5079], ["Ba", "4a", 0.0841, 0.1467, 0.8855], ["Ba", "4a", 0.25, 0.6671, 0.1632], ["P", "4a", 0.0195, 0.8732, 0.011], ["P", "4a", 0.1061, 0.9567, 0.714], ["P", "4a", 0.1197, 0.9559, 0.2951], ["P", "4a", 0.2156, 0.5899, 0.4937], ["O", "4a", 0.0028, 0.4833, 0.7254], ["O", "4a", 0.0319, 0.3077, 0.5584], ["O", "4a", 0.0361, 0.4875, 0.2297], ["O", "4a", 0.0461, 0.7653, 0.0682], ["O", "4a", 0.0888, 0.8149, 0.6808], ["O", "4a", 0.1139, 0.0738, 0.6599], ["O", "4a", 0.1167, 0.7153, 0.5045], ["O", "4a", 0.1176, 0.4654, 0.458], ["O", "4a", 0.1481, 0.9943, 0.3726], ["O", "4a", 0.1447, 0.9769, 0.0012], ["O", "4a", 0.1658, 0.3902, 0.9371], ["O", "4a", 0.1762, 0.8095, 0.2805], ["O", "4a", 0.22, 0.4661, 0.0626], ["O", "4a", 0.228, 0.0582, 0.2495]], "relaxed_in": "r²SCAN", "starting_structure": "a measured one from the Crystallography Open Database", "before_relaxation": {"space_group": "P2_12_12_1", "cell": {"a": 9.017, "b": 9.606, "c": 18.689}, "sites": [["Cs", "4a", 0.0827, 0.1917, 0.1283], ["Cs", "4a", 0.2325, 0.6683, 0.8304], ["Ba", "4a", 0.0671, 0.0263, 0.5092], ["Ba", "4a", 0.0837, 0.147, 0.8845], ["Ba", "4a", 0.2485, 0.6662, 0.163], ["P", "4a", 0.0193, 0.8733, 0.0101], ["P", "4a", 0.1033, 0.9589, 0.7141], ["P", "4a", 0.1192, 0.9559, 0.2944], ["P", "4a", 0.2122, 0.5924, 0.4945], ["O", "4a", 0.0076, 0.4829, 0.7265], ["O", "4a", 0.0327, 0.3072, 0.5587], ["O", "4a", 0.0329, 0.4915, 0.2318], ["O", "4a", 0.0467, 0.7639, 0.0676], ["O", "4a", 0.0872, 0.817, 0.68], ["O", "4a", 0.1141, 0.0754, 0.6603], ["O", "4a", 0.1149, 0.7193, 0.5041], ["O", "4a", 0.1158, 0.4661, 0.4591], ["O", "4a", 0.1437, 0.9924, 0.3729], ["O", "4a", 0.1456, 0.9754, 0.0007], ["O", "4a", 0.1679, 0.3882, 0.9384], ["O", "4a", 0.1747, 0.8087, 0.2803], ["O", "4a", 0.225, 0.4612, 0.0643], ["O", "4a", 0.2344, 0.0559, 0.2519]]}}, "values": {"volume_Å3_per_atom": 17.77, "density_g_per_cm3": 4.17, "formation_energy_eV_per_atom": -2.85, "cohesive_energy_eV_per_atom": 5.47, "band_gap_eV": 5.52, "least_direct_gap_eV": 5.52, "magnetic_order": "none"}, "measured": ["The calculation began from the structure of COD 7037898 (Li et al., Dalton Transactions, 2016, doi:10.1039/c5dt05026j)."], "notes_on_the_results": {"notes": ["Relaxed Cs₂Ba₃(P₂O₇)₂: space group P2_12_12_1, 92 atoms in the primitive cell, 17.77 Å³ per atom, 4.17 g/cm³", "Neighbours: Cs1 has 11 O at 2.96 to 3.66 Å and 5 P at 3.44 to 3.82 Å [1 more O at 3.81 Å]. Cs2 has 10 O at 3.06 to 3.55 Å [1 more O at 3.83 Å]. Ba1 has 8 O at 2.62 to 3.08 Å. Ba2 has 7 O at 2.57 to 2.96 Å [3 more O at 3.59 to 3.65 Å]. Ba3 has 7 O at 2.68 to 2.91 Å [distorted BaO₇ pentagonal bipyramid]. P1, P2 and P4 have 4 O at 1.51 to 1.64 Å. P3 has 4 O at 1.51 to 1.63 Å and 1 Cs at 3.44 Å. O1, O2, O4, O6, O10, O11 and O13 have 1 P at 1.52 to 1.53 Å, 2 Ba at 2.62 to 2.96 Å and 1 Cs at 3.14 to 3.52 Å. O3 has 1 P at 1.51 Å, 1 Ba at 2.88 Å and 3 Cs (1 at 3.19, 1 at 3.45 and 1 at 3.52 Å). O5 has 1 P at 1.51 Å, 1 Ba at 2.57 Å and 2 Cs at 3.13 and 3.37 Å. O7 has 1 P at 1.52 Å, 2 Ba at 2.83 and 3.08 Å and 2 Cs at 3.06 and 3.66 Å. O8 and O14 have 2 P at 1.63 to 1.64 Å (132 to 135° apart) and 2 Cs at 2.96 to 3.26 Å. O9 has 1 P at 1.53 Å, 2 Ba at 2.68 and 2.78 Å and 2 Cs at 3.55 and 3.56 Å. O12 has 1 P at 1.52 Å, 2 Ba at 2.68 and 2.96 Å and 1 Cs at 3.12 Å. The shortest Ba–P distance is 3.32 Å.", "Formation energy: −2.850 eV per atom, from bcc Cs (space group Im-3m), bcc Ba (space group Im-3m), black P (space group Cmce; measured enthalpies usually start from red P or else from white P, which lies higher) and O₂ molecules.", "Magnetism: no moments survive from a start with parallel spins.", "Band gap (r²SCAN): 5.52 eV, direct, at Γ. The valence bands are as high at the zone-boundary point k = (0, 0, 0.5), to within 0.01 eV. Here k is in the reciprocal axes of the conventional cell."]}, "run_times": {"this_calculation": ["The learned potential PET-MAD, first guess at the structure, which DFT may not use (92 atoms): 31 s on 4 vCPUs (AMD EPYC).", "VASP, r²SCAN single point, 2 runs (92 atoms): 35 min (4 k-points, spin-polarised, light settings) and 92 min (18 k-points) on 16 vCPUs.", "The learned potential PET-OMat, finite-difference Hessian to precondition DFT's relaxation (92 atoms): 41 s on 4 vCPUs (AMD EPYC).", "VASP, r²SCAN relaxation (92 atoms, 4 k-points, 5 steps): 2.2 h on 16 vCPUs (Intel Xeon).", "VASP, r²SCAN single point with band energies (92 atoms, 8 k-points, bands at 37 k-points): 3.4 h on 16 vCPUs (Intel Xeon).", "Together these used 123 vCPU-hours."]}}